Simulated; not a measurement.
{"formula": "BaIrO3", "space_group": "Pm-3m", "property": "relaxed structure and ground state", "method": {"name": "optB86b-vdW", "program": "VASP 6.6.1", "in_general": "The crystal is relaxed with density functional theory in VASP, a plane-wave PAW code, using optB86b-vdW, a nonlocal van der Waals functional, with spin. DFT starts from a learned potential's guess (PET-MAD or PET-OMat) where that lies near the starting structure, and from the starting structure too where the guess goes far. A few collinear magnetic orders are tried wherever a moment survives, and the relaxation keeps the starting symmetry unless such an order lowers it. All this is at 0 K, for perfectly ordered crystals, without zero-point energy, spin–orbit coupling or a Hubbard U. VASP gives the energies, forces and stresses, and our own optimiser moves the atoms and the cell, with the stress corrected for the finite cutoff."}, "structure": {"cell": {"a": 4.032}, "sites": [["Ba", "1a", 0, 0, 0], ["Ir", "1b", 0.5, 0.5, 0.5], ["O", "3c", 0, 0.5, 0.5]], "relaxed_in": "optB86b-vdW", "starting_structure": "a calculated one from the Materials Project", "before_relaxation": {"space_group": "Pm-3m", "cell": {"a": 4.077}, "sites": [["Ba", "1a", 0, 0, 0], ["Ir", "1b", 0.5, 0.5, 0.5], ["O", "3c", 0, 0.5, 0.5]]}}, "values": {"volume_Å3_per_atom": 13.11, "density_g_per_cm3": 9.57, "formation_energy_eV_per_atom": -1.701, "band_gap_eV": 0.0, "magnetic_order": "none"}, "notes_on_the_results": {"notes": ["Relaxed BaIrO₃: space group Pm-3m, 5 atoms in the primitive cell, 13.11 Å³ per atom, 9.57 g/cm³", "Neighbours: Ba has 12 O at 2.85 Å [BaO₁₂ cuboctahedron]. Ir has 6 O at 2.02 Å [IrO₆ octahedron]. O has 2 Ir at 2.02 Å (180° apart) and 4 Ba at 2.85 Å. The shortest Ba–Ir distance is 3.49 Å.", "Formation energy: −1.701 eV per atom, from bcc Ba (space group Im-3m), fcc Ir (space group Fm-3m) and O₂ molecules.", "Magnetism: no moments.", "This is the lowest state found from five collinear starts. On the structure relaxed from parallel spins, rougher runs with fewer k-points give the states these energies in meV per Ir: no moments, 0; parallel (0.4 μB on Ir), +7.9.", "Band gap (optB86b-vdW): none, so it is a metal. The density of states at the Fermi level, averaged over about 0.1 eV, is 0.82 per eV per atom."]}, "run_times": {"this_calculation": ["The learned potential PET-MAD, first guess at the structure, which DFT may not use (5 atoms): 11 s on 4 vCPUs (AMD EPYC).", "VASP, optB86b-vdW single point, 7 runs: from 14 s (5 atoms, 256 k-points, light settings) to 1.8 min (10 atoms, 128 k-points, spin-polarised, light settings) on 16 vCPUs, summing to 6.0 min.", "The learned potential PET-OMat, finite-difference Hessian to precondition DFT's relaxation, 2 runs (5 atoms): 9 s each on 4 vCPUs (AMD EPYC).", "VASP, optB86b-vdW relaxation, 2 runs (5 atoms, 500 k-points, spin-polarised, 3 steps): 96 s to 3.0 min each on 16 vCPUs.", "VASP, optB86b-vdW single point with band energies (5 atoms, 686 k-points, bands at 78 k-points): 39 s on 16 vCPUs (Intel Xeon).", "Together these used 3.1 vCPU-hours."]}}